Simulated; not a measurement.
{"formula": "Sc5CuAg4", "space_group": "P4/mmm", "property": "Bader charges", "method": {"name": "r²SCAN, with Bader's analysis of the density", "program": "our DFT code", "known_error": "In our tests on over 100 crystals, our DFT code's and VASP's mean charges of an element differed by 0.01 e in the median, and by about 0.3 e at most, in perchlorates, where our DFT code's match a calculation with all the electrons."}, "notes": ["A Bader charge is not an oxidation state: in a salt it's usually smaller, and in an alloy it also counts how the atoms share the space.", "Our own script averages the atoms' charges, and gives any maximum of the density on a bond between two like atoms of a non-metal or metalloid to those atoms.", "Electrons between the atoms, as in an electride, count as an atom's unless the density has a maximum there."], "values": {"mean_charges_e": {"Sc": 1.53, "Cu": -1.56, "Ag": -1.53}, "mean_basin_volumes_Å3": {"Sc": 12.0, "Cu": 23.6, "Ag": 27.3}}, "structure": {"cell": {"a": 3.368, "c": 17.033}, "sites": [["Sc", "1a", 0, 0, 0], ["Sc", "2g", 0, 0, 0.2043], ["Sc", "2g", 0, 0, 0.4092], ["Cu", "1d", 0.5, 0.5, 0.5], ["Ag", "2h", 0.5, 0.5, 0.1022], ["Ag", "2h", 0.5, 0.5, 0.3061]], "relaxed_in": "r²SCAN", "starting_structure": "a calculated one from the Alexandria database"}, "ground_state": {"method": "r²SCAN", "program": "our DFT code", "energy_above_hull_meV_per_atom": 4, "magnetic_order": "none"}, "run_times": {"this_property": ["Our DFT code, r²SCAN single point with Bader charges (10 atoms, 484 k-points): 28 s on 4 vCPUs (AMD EPYC)."]}}